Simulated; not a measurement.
{"formula": "La(IO3)3", "space_group": "Cc", "property": "Bader charges", "method": {"name": "r²SCAN, with Bader's analysis of the density", "program": "our DFT code", "known_error": "In our tests on over 100 crystals, our DFT code's and VASP's mean charges of an element differed by 0.01 e in the median, and by about 0.3 e at most, in perchlorates, where our DFT code's match a calculation with all the electrons."}, "notes": ["Sites are numbered by element in the order of the structure's list, and are given only where an element's atoms differ by 0.05 e or more.", "A Bader charge is not an oxidation state: in a salt it's usually smaller, and in an alloy it also counts how the atoms share the space.", "Our own script averages the atoms' charges, and gives any maximum of the density on a bond between two like atoms of a non-metal or metalloid to those atoms.", "The values leave out spin–orbit coupling.", "The remaining notes are on the crystal's structure and ground state.", "The gap in r²SCAN is typically 20 to 30% too narrow, by our tests."], "values": {"mean_charges_e": {"La": 2.33, "I": 2.71, "O": -1.16}, "charges_of_unlike_sites_e": {"I1": 2.7, "I2": 2.72, "I3": 2.66, "I4": 2.71, "I5": 2.7, "I6": 2.71, "I7": 2.73, "I8": 2.71, "I9": 2.74, "O1": -1.12, "O2": -1.19, "O3": -1.17, "O4": -1.17, "O5": -1.16, "O6": -1.17, "O7": -1.17, "O8": -1.14, "O9": -1.15, "O10": -1.17, "O11": -1.13, "O12": -1.15, "O13": -1.17, "O14": -1.16, "O15": -1.17, "O16": -1.15, "O17": -1.18, "O18": -1.17, "O19": -1.17, "O20": -1.14, "O21": -1.16, "O22": -1.13, "O23": -1.17, "O24": -1.19, "O25": -1.16, "O26": -1.16, "O27": -1.15}, "mean_basin_volumes_Å3": {"La": 17.9, "I": 16.8, "O": 15.0}}, "structure": {"cell": {"a": 12.546, "b": 7.112, "c": 27.928, "beta": 101.79}, "sites": [["La", "4a", 0, 0.0374, 0], ["La", "4a", 0.0561, 0.3863, 0.141], ["La", "4a", 0.2499, 0.3752, 0.8626], ["I", "4a", 0.0043, 0.3652, 0.7583], ["I", "4a", 0.0753, 0.1071, 0.3856], ["I", "4a", 0.1703, 0.1075, 0.2626], ["I", "4a", 0.1776, 0.4912, 0.9777], ["I", "4a", 0.1857, 0.0888, 0.6132], ["I", "4a", 0.3251, 0.4068, 0.7355], ["I", "4a", 0.3662, 0.4431, 0.1147], ["I", "4a", 0.3791, 0.0305, 0.0248], ["I", "4a", 0.3997, 0.142, 0.3853], ["O", "4a", 0.0385, 0.0995, 0.2791], ["O", "4a", 0.068, 0.0707, 0.0965], ["O", "4a", 0.0981, 0.5004, 0.3044], ["O", "4a", 0.0986, 0.4911, 0.9147], ["O", "4a", 0.1059, 0.2862, 0.625], ["O", "4a", 0.1249, 0.1194, 0.8715], ["O", "4a", 0.129, 0.1034, 0.1957], ["O", "4a", 0.1398, 0.1269, 0.4497], ["O", "4a", 0.1571, 0.2499, 0.9939], ["O", "4a", 0.1838, 0.4764, 0.7144], ["O", "4a", 0.191, 0.1286, 0.5498], ["O", "4a", 0.2072, 0.138, 0.7748], ["O", "4a", 0.2279, 0.3707, 0.1135], ["O", "4a", 0.2617, 0.2414, 0.3666], ["O", "4a", 0.3027, 0.4577, 0.9548], ["O", "4a", 0.34, 0.4798, 0.7984], ["O", "4a", 0.3485, 0.4857, 0.0489], ["O", "4a", 0.3623, 0.3087, 0.634], ["O", "4a", 0.368, 0.1054, 0.883], ["O", "4a", 0.3801, 0.392, 0.2082], ["O", "4a", 0.383, 0.1005, 0.0883], ["O", "4a", 0.3893, 0.1043, 0.2869], ["O", "4a", 0.414, 0.1749, 0.4512], ["O", "4a", 0.4483, 0.4852, 0.9006], ["O", "4a", 0.4634, 0.0316, 0.708], ["O", "4a", 0.4727, 0.161, 0.5462], ["O", "4a", 0.4778, 0.1911, 0.0085]], "relaxed_in": "r²SCAN", "starting_structure": "a measured one from the Crystallography Open Database"}, "ground_state": {"method": "r²SCAN", "program": "our DFT code", "energy_above_hull_meV_per_atom": 0, "magnetic_order": "none"}, "run_times": {"this_property": ["Our DFT code, r²SCAN single point with Bader charges (78 atoms, 36 k-points): 4.0 min on 16 vCPUs (Intel Xeon)."]}}